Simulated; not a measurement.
{"formula": "CsRbSiSeS2", "space_group": "C2/m", "property": "electric field gradients and quadrupole couplings", "method": {"name": "r²SCAN+rVV10", "program": "dft", "known_error": "In our tests on 74 crystals, 83 quadrupole couplings of various elements lay typically 10% from the measured ones, and within 25% four times in five, though small ones can be far off."}, "notes": ["The gradients are for atoms at rest. Vzz is the tensor's principal value of largest size. A coupling is the size of eQVzz/h, for the isotope's tabulated quadrupole moment Q (Stone, IAEA, INDC(NDS)-0833, 2021). A site's number counts its element's sites in the structure's order.", "The remaining notes are on the crystal's structure and ground state.", "The gap in r²SCAN+rVV10 is typically 20 to 30% too narrow, by our tests."], "caution": "Some of these results are doubtful; see the notes after them.", "values": {"sites": {"Cs": {"Vzz_1e21_V_per_m2": 3.9, "asymmetry": 0.34, "isotope": "133Cs", "quadrupole_coupling_size_MHz": 0.323, "highest_NQR_line_MHz": 0.068}, "Rb": {"Vzz_1e21_V_per_m2": 3.45, "asymmetry": 0.02, "Vzz_axis": "at 47° to its shortest bond (to S)", "isotope": "87Rb", "quadrupole_coupling_size_MHz": 11.1, "highest_NQR_line_MHz": 5.56}, "Si": {"Vzz_1e21_V_per_m2": -3.35, "asymmetry": 0.8}, "Se": {"Vzz_1e21_V_per_m2": 29.8, "asymmetry": 0.19}, "S1": {"Vzz_1e21_V_per_m2": -11.9, "asymmetry": 0.6, "isotope": "33S", "quadrupole_coupling_size_MHz": 20.0, "highest_NQR_line_MHz": 10.6}, "S2": {"Vzz_1e21_V_per_m2": 11.8, "asymmetry": 0.18, "isotope": "33S", "quadrupole_coupling_size_MHz": 19.9, "highest_NQR_line_MHz": 10.0}}}, "structure": {"cell": {"a": 13.646, "b": 7.028, "c": 9.939, "beta": 126.74}, "sites": [["Cs", "4i", 0.2111, 0, 0.8257], ["Rb", "4i", 0.425, 0, 0.6424], ["Si", "4i", 0.116, 0, 0.1774], ["Se", "4i", 0.1119, 0, 0.3971], ["S", "4g", 0, 0.23, 0], ["S", "4i", 0.2884, 0, 0.2322]], "relaxed_in": "r²SCAN+rVV10", "starting_structure": "a calculated one from the Open Quantum Materials Database"}, "ground_state": {"method": "r²SCAN+rVV10", "program": "dft", "energy_above_hull_meV_per_atom": 0, "magnetic_order": "none"}, "notes_on_the_results": {"notes": ["Where the asymmetry is near 1, Vzz's sign and axis say little."]}, "run_times": {"this_property": ["r²SCAN+rVV10 single point with electric field gradients (12 atoms, 108 k-points): 12 s on 16 vCPUs (Intel Xeon)."]}}